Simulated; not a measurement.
{"formula": "BaCoO3", "space_group": "C2", "property": "effective masses", "method": {"name": "r²SCAN+U without spin–orbit coupling or phonons, as the bare bands' conductivity masses, averaged over each edge's carriers at 300 K", "program": "The DFT code and BoltzTraP2 26.3.1"}, "notes": ["A carrier's mass is the harmonic mean over directions.", "The distance to the next band is the least at one k-point, among the states within 0.1 eV of the edge.", "A density-of-states mass is that of one band with both spins which would hold as many carriers.", "The moments are held in their order, which a real crystal may have lost at 300 K. Another order, even of nearly the same energy, can halve or double a heavy mass.", "These masses can depend strongly on the U, and with the same U two codes differed by a quarter in one of our tests. Real carriers in such a crystal may hop as small polarons, which are left out.", "Coordinates of k are in the reciprocal axes of the conventional cell.", "The remaining notes are on the crystal's structure and ground state.", "In our tests on oxides, the gap in r²SCAN with a U missed measured ones by 0.5 eV on average, and was about as often too wide as too narrow.", "r²SCAN+U can choose the wrong magnetic order, or give one to a crystal that really has none.", "With a U, an order of the d orbitals can distort a crystal far more than it really does."], "caution": "Some of these results are doubtful; see the notes after them.", "values": {"electron_mass_mₑ": 4.2, "electron_masses_by_direction_mₑ": {"at 8° from a": 2.8, "along b": 3.4, "at 8° from the normal to the ab plane": 13}, "electron_density_of_states_mass_mₑ": 5.3, "effective_density_of_conduction_states_at_300_K_per_cm3": 3e+20, "conduction_bottom_at": "near k = (0.01, 0.69, −0.03)", "distance_to_the_next_conduction_band_of_its_spin_eV": 0.01, "distance_to_the_conduction_bottom_of_the_other_spin_eV": 0.45, "hole_mass_mₑ": 5.0, "hole_masses_by_direction_mₑ": {"at 7° from a": 3.0, "along b": 5.5, "at 7° from the normal to the ab plane": 11}, "hole_density_of_states_mass_mₑ": 2.7, "effective_density_of_valence_states_at_300_K_per_cm3": 1.1e+20, "valence_top_at": "Γ", "distance_to_the_next_valence_band_of_its_spin_eV": 0.05, "distance_to_the_valence_top_of_the_other_spin_eV": 0.11}, "structure": {"cell": {"a": 9.742, "b": 5.661, "c": 7.618, "beta": 114.44}, "sites": [["Ba", "2a", 0, 0, 0], ["Ba", "4c", 0.2207, 0.0027, 0.663], ["Co", "2b", 0, 0.5053, 0.5], ["Co", "4c", 0.1179, 0.5072, 0.8544], ["O", "2a", 0, 0.4899, 0], ["O", "4c", 0.0137, 0.7227, 0.3247], ["O", "4c", 0.0152, 0.2885, 0.3279], ["O", "4c", 0.2051, 0.5025, 0.6789], ["O", "4c", 0.2492, 0.2304, 0.9942]], "relaxed_in": "r²SCAN+U (U = 2.3 eV on Co)", "starting_structure": "a calculated one from the Open Quantum Materials Database"}, "ground_state": {"method": "r²SCAN+U", "program": "dft", "energy_above_hull_meV_per_atom": 46, "magnetic_order": "ferrimagnetic"}, "notes_on_the_results": {"notes": ["The gap of these bands, 0.91 eV, is well under HSE06's, 2.03, but HSE06 can overstate the gaps of such compounds, so either may be the nearer.", "The remaining notes are on the crystal's structure and ground state.", "The crystal's relaxation began in space group R-3m with 15 atoms in the primitive cell, and didn't keep that symmetry.", "The crystal lies 46 meV per atom above another structure of this formula, one from the Materials Project in space group P6_3/mmc."], "on_the_method": {"known_error": "We have no test on magnets or on bands as narrow as its electrons' and holes', whose masses depend strongly on the functional and the U, and whose real carriers often hop as small polarons."}}, "run_times": {"this_property": ["r²SCAN+U single point with band energies, 6 runs (15 atoms, 192 k-points, spin-polarised): from 26 s (bands at 5 k-points) to 1.9 min (bands at 320 k-points) on 16 vCPUs, summing to 5.9 min.", "BoltzTraP2, band interpolation and Boltzmann transport (15 atoms, 14 bands, 346 irreducible k-points): 13 s on 4 vCPUs (AMD EPYC).", "Together these used 95 vCPU-minutes."]}}